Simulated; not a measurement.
{"formula": "Ag3MoO3F3", "space_group": "R3", "property": "lattice thermal conductivity", "of": {"temperature_K": 600}, "method": {"name": "the phonons' Boltzmann equation by relaxation times, with three-phonon and isotope scattering, and wave-like tunnelling between branches, on forces from r²SCAN", "program": "The DFT code and phono3py 4.13, with our own scripts for the force constants", "known_error": "In our tests near 300 K, some in PBEsol, crystals that were too anharmonic for this method or had imaginary modes came out at 0.3 to 4 times the measured value."}, "notes": ["The crystal is taken as perfectly ordered, and any mixing of its elements on one kind of site, as in a solid solution, would usually lower the conductivity, and greatly if their masses differ widely.", "An element's sites are numbered in the order in which the structure lists them.", "Wavevectors q are in the reciprocal axes of the conventional cell.", "The remaining notes are on the crystal's structure and ground state.", "r²SCAN puts Cu's and Ag's filled d levels too high, so such a compound's gap is typically 0.8 to 1.5 eV too narrow, and can close."], "caution": "Some of these results are doubtful; see the notes after them.", "values": {"conductivity_W_per_m_K": null}, "structure": {"cell": {"a": 5.918, "c": 13.725}, "sites": [["Ag", "3a", 0, 0, 0], ["Ag", "3a", 0, 0, 0.2258], ["Ag", "3a", 0, 0, 0.4858], ["Mo", "3a", 0, 0, 0.7522], ["O", "9b", 0.0285, 0.2842, 0.8062], ["F", "9b", 0.0928, 0.6929, 0.313]], "relaxed_in": "r²SCAN", "starting_structure": "a calculated one from the Open Quantum Materials Database"}, "ground_state": {"method": "r²SCAN", "program": "dft", "energy_above_hull_meV_per_atom": 0, "magnetic_order": "none"}, "notes_on_the_results": {"notes": ["The conductivity isn't settled, since the fitted force constants give imaginary phonons, among them one of 17i cm⁻¹ at q = (1/2, 0, 1/2) (in the Brillouin zone of R3), with 67% of its kinetic energy on Ag (32% on Ag1 and 28% on Ag2), 16% on F and 14% on O, so the crystal may be unstable at 0 K in this method, though the error from the fit or the k-points can be as large in a soft mode.", "With the imaginary modes simply left out, phono3py gives 0.97 W/(m K) at 600 K, as a mean over directions, with principal values from 0.83 to 1.0. That is by relaxation times and tunnelling, and without four-phonon scattering. It may be far off, and counts as no value. In our test in DFT, five real crystals with modes of up to 110i cm⁻¹ came out at 0.3 to 1.9 times their measured conductivities.", "Its harmonic spectrum, by frozen waves, leaves it unsettled whether any mode is imaginary. The lowest came out at 11i cm⁻¹ at q = (1/2, 0, 1/2)."]}, "run_times": {"this_property": ["Drawing of randomly displaced supercells: 2 s on 4 vCPUs (AMD EPYC).", "r²SCAN single point, 112 runs: from 7 s (30 atoms, 6 k-points) to 28 s (40 atoms, 12 k-points) on 4 vCPUs (AMD EPYC), summing to 29 min.", "r²SCAN single point, 34 runs (50 atoms): from 8 s to 15 s (both of those: 2×2×2 k-mesh) on 16 vCPUs, summing to 5.8 min.", "r²SCAN DFPT permittivity and Born charges with their ground state (10 atoms, 5×5×5 k-mesh, further k-points of its own for the field's response): 13 s on 16 vCPUs (AMD EPYC).", "phono3py, harmonic phonons, after a fit of force constants to given forces (10 atoms, 1,215 q-points): 71 s on 16 vCPUs (AMD EPYC).", "phono3py, phonon Boltzmann transport by relaxation times with three-phonon scattering, after a fit of force constants to given forces (10 atoms, 1,215 q-points): 4.6 min on 16 vCPUs (AMD EPYC).", "Together these used 5.1 vCPU-hours."]}}